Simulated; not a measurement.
{"formula": "HfTa2", "space_group": "P6_3/mmc", "property": "orbital make-up of the electronic states", "method": {"name": "r²SCAN, with Löwdin's projections of the states", "program": "our DFT code", "known_error": "In our tests on 61 crystals, our DFT code and VASP agreed within 0.05 eV on a centre and 1 point on a share nine times in ten, but another choice of orbitals often changes a share by 10 to 60% of itself, and typically moves a centre by 0.1 eV, or by 0.3 for an early metal's d and 0.7 for a metal's p."}, "notes": ["Our DFT code projects the states on free atoms' orbitals, made orthogonal by Löwdin's method, and our own script averages over energy, so counts and shares are approximate.", "A shell's centre is the mean energy of the middle 80% of its filled states, over all its element's atoms, and its marks are the means around their 10% and 90% points. Its count includes its share of the bonds, so a formally empty shell has one too.", "Energies are from the Fermi level, and states are counted down to −17 eV. A shell may have gaps between its marks, so its centre is a mean and needn't be a level. Weight in a distant band can pull a mark far out, and the centre too.", "Densities of states are of both spins, and are converged to about 5%, except beside narrow peaks and in dips. Those at the Fermi level are averaged over about 0.1 eV, so beside a steep edge they take in its tail.", "The rest of the states lies in shells that aren't named, such as most elements' outer s, or in no orbital, as between the atoms. Most metals' empty p shells aren't projected on, so their neighbours' counts and shares take in part of that weight.", "These states are calculated without spin–orbit coupling, which would split Hf 5d and Ta 5d."], "values": {"filled_shells": {"Hf 5d": {"electrons_per_atom": 2.9, "centre_eV": -1.19, "lower_mark_eV": -3.5, "upper_mark_eV": -0.1}, "Ta 5d": {"electrons_per_atom": 4.1, "centre_eV": -1.54, "lower_mark_eV": -3.6, "upper_mark_eV": -0.3}}, "states_at_the_fermi_level_per_eV_per_atom": 1.66, "mean_states_per_eV_per_atom_in_ranges_from_the_fermi_level": {"−1.5 to 0 eV": 1.54, "−0.3 to 0 eV": 1.87, "0 to 0.3 eV": 1.2, "0 to 1.5 eV": 0.57}, "shares_at_the_fermi_level_percent": {"Ta 5d": 47, "Hf 5d": 39, "the rest": 14}, "states_at_the_fermi_level_per_eV_per_atom_of_its_element": {"Hf 5d": 1.95, "Ta 5d": 1.16}}, "structure": {"cell": {"a": 5.537, "c": 8.902}, "sites": [["Hf", "4f", "1/3", "2/3", 0.0631], ["Ta", "2a", 0, 0, 0], ["Ta", "6h", 0.8292, 0.6584, 0.25]], "relaxed_in": "r²SCAN", "starting_structure": "a calculated one from the Open Quantum Materials Database"}, "ground_state": {"method": "r²SCAN", "program": "our DFT code", "energy_above_hull_meV_per_atom": 70, "magnetic_order": "none"}, "notes_on_the_results": {"notes": ["Within 1.5 eV of the Fermi level the density of states, per eV and atom and averaged over about 0.1 eV, is highest (2.24) at −0.35 eV. It stays above half of that from −0.97 to +0.18 eV. Within 1.5 eV of the Fermi level it is lowest (0.33) at +0.85 eV."]}, "run_times": {"this_property": ["Our DFT code, r²SCAN single point with density of states (12 atoms, 256 k-points, 1,568-point k-mesh for the density of states): 20 s on 16 vCPUs (AMD EPYC)."]}}